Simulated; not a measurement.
{"formula": "Fe4(PO4)3", "space_group": "Cc", "property": "band gap", "method": {"name": "HSE06, without phonons or spin–orbit coupling", "program": "dft", "known_error": "In our tests on 44 magnetic insulators of 3d metals, HSE06 missed the measured gap, mostly an edge of absorption, by 0.7 eV on average, and was usually too wide."}, "notes": ["Whether the gap is direct is judged in the zone of the magnetic cell, which is twice as large as the crystal's primitive cell and folds its bands.", "The remaining notes are on the crystal's structure and ground state.", "r²SCAN+U can choose the wrong magnetic order, or give one to a crystal that really has none."], "structure": {"cell": {"a": 12.088, "b": 12.665, "c": 6.497, "beta": 115.03}, "sites": [["Fe", "4a", 0, 0.0037, 0], ["Fe", "4a", 0.0038, 0.2553, 0.0102], ["Fe", "4a", 0.2171, 0.3543, 0.8828], ["Fe", "4a", 0.2919, 0.154, 0.6472], ["P", "4a", 0.0076, 0.2101, 0.513], ["P", "4a", 0.2447, 0.3811, 0.3954], ["P", "4a", 0.2676, 0.1078, 0.135], ["O", "4a", 0.0491, 0.2756, 0.7284], ["O", "4a", 0.1074, 0.1303, 0.5141], ["O", "4a", 0.1293, 0.1074, 0.0755], ["O", "4a", 0.1655, 0.3357, 0.1585], ["O", "4a", 0.21, 0.4916, 0.4278], ["O", "4a", 0.2341, 0.3072, 0.5765], ["O", "4a", 0.2877, 0.1741, 0.9546], ["O", "4a", 0.3143, 0.0045, 0.6451], ["O", "4a", 0.3351, 0.161, 0.3703], ["O", "4a", 0.3821, 0.3792, 0.4329], ["O", "4a", 0.409, 0.3716, 1.0014], ["O", "4a", 0.4642, 0.2193, 0.8009]], "relaxed_in": "r²SCAN+U (U = 2.5 eV on Fe)", "starting_structure": "a calculated one from the Materials Project"}, "values": {"band_gap_eV": 1.31, "gap_type": "direct", "least_direct_gap_eV": 1.31, "sizes_of_the_largest_moments_within_atomic_spheres_μB": {"Fe": 4.02}}, "ground_state": {"method": "r²SCAN+U", "program": "dft", "energy_above_hull_meV_per_atom": 16, "band_gap_eV": 0.79, "magnetic_order": "antiferromagnetic"}, "run_times": {"this_property": ["HSE06 single point with band energies (76 atoms, 6 k-points, bands at 3 k-points, spin-polarised): 3.8 min on 32 vCPUs (AMD EPYC)."]}}